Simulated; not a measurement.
{"material": "NiAs on Cd₂SeTe(110)", "family": "semiconductors under one contact", "design": {"semiconductor": "Cd2SeTe", "face": "(110)", "contact": "NiAs"}, "name": "NiAs on Cd₂SeTe(110)", "semiconductor": "Cd2SeTe", "semiconductor_face": "(110)", "contact": "NiAs", "contact_structure": "NiAs type", "contact_space_group": "P6_3/mmc", "spin": "none, so any magnetic order is left out", "terminating_element": null, "segregated_element": null, "method": "Periodic cells of alternating semiconductor and contact, each with two interfaces and its own orientation of the contact, which takes the strain. The learned potential PET-MAD chose each cell's endings and arrangement. Our DFT code then relaxed all but the semiconductor's middle in r²SCAN (PAW, 480 eV). A barrier joins r²SCAN's Fermi level to the bulk's HSE06 band edges through the electrostatic potential in that middle, with spin–orbit coupling in the valence edge. It and the interface energy are means of the cell's two interfaces. The interface energy is against the bulk semiconductor and the strained contact, whose strain energy is the learned potential's, at the chemical potentials given, which are in the middle of any range that is left free, and against the pure element for any added atoms. That with no reservoir has each cell at the potentials that favour it least, of those that the two crystals allow with the difference between the two mixed elements held as given. A relaxation has settled once its forces are under 0.12 eV/Å and the next step promises under 0.03 eV, or once they are under 0.35 eV/Å and two steps have gained under 0.03 eV.", "check_against_measurements": {"summary": "The calculated electron barriers were compared with 84 published values, for cleanly laid metals and a few silicides on 16 semiconductors, and their difference between two semiconductors under one contact was 0.42 eV off (root mean square), or 0.38 eV without two partly finished cases. Diamond, SiC, GaN and ZnO were then set aside, as their barriers had been 0.6 to 1.2 eV off in separate checks of changing the contact, and on the other eleven it was 0.30 eV off, against 0.58 eV for predicting none, with barriers that were 0.16 eV too low on average, and nearly 0.4 eV on ZnS, ZnTe and CdTe. The difference between two contacts on one III–V crystal was worse than predicting none, and so was that between two nitrides or other such compounds on Si or Ge. On Ge, counting a later comparison, six of the seven contacts that were calculated under 0.35 eV measure 0.49 to 0.60. The ordered alloys, InAs, GaSb, AlSb, AlP, BP, BAs, BeTe, CdSe, the polar faces of CdS, compound contacts on any of these but Si and Ge, hole barriers, interface energies and the effect of changing the face are unchecked.", "properties": {"electron barrier": {"bar": "missed, with an error in a change of 0.42 eV, against a bar of 0.40 and 1.50 for predicting no change, once two partly finished cases are counted", "least_change_taken_as_resolved": "0.45 eV"}}, "failed": {"a barrier's change between two contacts on one III–V crystal": "an error in a change of 0.22 eV, against a bar of 0.40 and 0.17 for predicting no change", "a barrier's change between two nitrides or other such compounds on Si or Ge": "an error in a change of 0.36 eV, against a bar of 0.40 and 0.26 for predicting no change"}}, "notes": ["arsenic's chemical potential is against its layers as r²SCAN relaxed them, which lie much further apart than in grey arsenic", "every interface is clean and at 0 K; the search lets the outer 3 to 4 Å of each crystal mix, which for a reactive metal can take up most or all of the contact, as that may be only 11 Å thick", "the search is short and can miss the lowest arrangement, and the barriers have no image lowering or band bending", "the k-mesh is shifted to leave out the zone's centre, so states at a band's very edge aren't sampled; a negative barrier means that the Fermi level lies in the band, and its size is rough", "VASP supplied the band edges' small steps from the k-mesh to the true extrema, and the spin–orbit shift", "the two mixed elements' chemical potentials differ as the energies of formation of CdSe and CdTe do, or as nearly as the contact allows", "Cd₂SeTe is an ordered crystal, which stands for the alloy with equal parts", "a parent compound's calculated gap is 0.2 to 0.4 eV too narrow, so this crystal's is probably narrower than the real alloy's"], "caution": "Some of these results are doubtful; see the notes after them.", "electron_barrier_eV": -0.12, "hole_barrier_eV": 1.21, "hse06_band_gap_eV": 1.1, "interface_energy_J_per_m2": 0.91, "interface_energy_with_no_reservoir_J_per_m2": 1.08, "values_are": "means over the cells", "cells_without_a_result": 0, "barrier_standard_error_eV": 0.09, "barrier_standard_error_is": "from the difference between a cell's two interfaces", "chemical_potentials_against_the_elements_eV": {"Cd": -0.55, "Se": -0.95, "Te": -0.55, "Ni": -0.29, "As": -0.29}, "cells": [{"contact_face": "(0001)", "contact_strains_percent": [1.4, -0.0], "area_angstrom2": 113.9, "formula": "As61Cd52Ni60Se24Te29", "electron_barrier_eV": -0.09, "hole_barrier_eV": 1.19, "interface_energy_J_per_m2": 0.87, "rough_electron_barriers_at_the_semiconductors_upper_and_lower_faces_from_the_field_in_its_middle_eV": [-0.01, -0.18], "k_mesh": [4, 2, 1], "largest_force_eV_per_angstrom": 0.064, "relaxation_settled": true, "thickest_mixed_layer_angstrom": 0.0, "contact_atoms": 121, "contact_atoms_over_3.6_angstrom_from_the_semiconductors": 89, "structure_from_the_learned_potential": {"lattice_angstrom": [[0.0, 6.324, 0.0], [-18.003, 0.0, 0.0], [-6.808, 0.046, 44.746]], "species": ["Ni", "Ni", "Ni", "Ni", "Ni", "Ni", "Ni", "Ni", "Ni", "Ni", "As", "As", "As", "As", "As", "As", "As", "As", "As", "As", "Ni", "Ni", "Ni", "Ni", "Ni", "Ni", "Ni", "Ni", "Ni", "Ni", "As", "Te", "Te", "Te", "Te", "Te", "Cd", "Cd", "Cd", "Cd", "Cd", "Se", "Se", "Se", "Se", "Cd", "Cd", "Cd", "Te", "Cd", "Cd", "Te", "Te", "Te", "Cd", "Cd", "Se", "Cd", "Se", "Cd", "Se", "Cd", "Se", "Cd", "Cd", "Te", "Cd", "Te", "Cd", "Te", "Cd", "Te", "Se", "Cd", "Se", "Cd", "Se", "Cd", "Se", "Cd", "Cd", "Te", "Cd", "Te", "Cd", "Te", "Cd", "Te", "Se", "Cd", "Se", "Cd", "Se", "Cd", "Se", "Cd", "Cd", "Te", "Cd", "Te", "Cd", "Te", "Cd", "Te", "Se", "Cd", "Se", "Cd", "Se", "Cd", "Se", "Cd", "Cd", "Cd", "Cd", "Te", "Te", "Cd", "Te", "Te", "Se", "Cd", "Cd", "Se", "Se", "Cd", "Cd", "Se", "Te", "Cd", "Te", "Cd", "Cd", "Te", "Te", "Cd", "As", "As", "As", "As", "As", "As", "As", "As", "As", "As", "Ni", "Ni", "Ni", "Ni", "Ni", "Ni", "Ni", "Ni", "Ni", "Ni", "As", "As", "As", "As", "As", "As", "As", "As", "As", "As", "Ni", "Ni", "Ni", "Ni", "Ni", "Ni", "Ni", "Ni", "Ni", "Ni", "As", "As", "As", "As", "As", "As", "As", "As", "As", "As", "Ni", "Ni", "Ni", "Ni", "Ni", "Ni", "Ni", "Ni", "Ni", "Ni", "As", "As", "As", "As", "As", "As", "As", "As", "As", "As", "Ni", "Ni", "Ni", "Ni", "Ni", "Ni", "Ni", "Ni", "Ni", "Ni", "As", "As", "As", "As", "As", "As", "As", "As", "As", "As"], "cartesian_positions_angstrom": [[-8.53, 6.232, -17.818], [-4.955, 6.233, -17.818], [-15.745, 6.245, -17.687], [-1.357, 6.247, -17.721], [-12.13, 6.247, -17.722], [-6.742, 3.225, -17.78], [-3.114, 3.117, -17.707], [-10.369, 3.115, -17.709], [-13.926, 3.156, -17.638], [-17.561, 3.156, -17.638], [-6.744, 1.03, -16.728], [-17.576, 1.002, -16.503], [-13.916, 1.003, -16.504], [-3.204, 1.001, -16.555], [-10.284, 1.001, -16.557], [-8.523, 4.2, -16.369], [-4.964, 4.201, -16.366], [-1.367, 4.231, -16.276], [-12.119, 4.231, -16.277], [-15.745, 4.239, -16.23], [-5.064, 0.014, -15.362], [-8.426, 0.012, -15.36], [-15.746, 0.073, -15.248], [-1.443, 0.044, -15.272], [-12.046, 0.045, -15.273], [-6.745, 2.962, -15.324], [-17.564, 3.088, -15.173], [-3.189, 3.104, -15.232], [-10.294, 3.103, -15.233], [-13.923, 3.089, -15.173], [-6.744, 5.14, -14.223], [-15.743, 2.079, -13.689], [-12.078, 2.057, -13.723], [-8.544, 1.97, -13.762], [-1.406, 2.056, -13.721], [-4.942, 1.973, -13.765], [-17.596, 5.403, -13.672], [-13.891, 5.404, -13.672], [-3.278, 5.387, -13.652], [-10.209, 5.387, -13.651], [-6.745, 3.67, -11.684], [-9.242, 4.758, -11.234], [-4.246, 4.76, -11.234], [-13.574, 4.776, -11.114], [-17.916, 4.772, -11.114], [-2.083, 3.217, -11.069], [-11.407, 3.215, -11.07], [-15.744, 3.262, -11.016], [-6.748, 1.735, -9.359], [-8.914, 6.282, -9.025], [-4.572, 6.286, -9.025], [-2.242, 1.533, -8.911], [-11.242, 1.535, -8.911], [-15.744, 1.527, -8.897], [-17.999, 6.215, -8.848], [-13.484, 6.216, -8.846], [-13.479, 4.687, -6.694], [-15.752, 3.282, -6.695], [-8.93, 4.77, -6.795], [-11.162, 3.308, -6.707], [-4.57, 4.772, -6.796], [-6.749, 3.144, -6.867], [-0.024, 4.687, -6.695], [-2.339, 3.307, -6.708], [-13.502, 6.213, -4.5], [-15.753, 1.58, -4.5], [-9.002, 6.213, -4.5], [-11.252, 1.58, -4.5], [-4.501, 6.213, -4.5], [-6.751, 1.58, -4.5], [0.0, 6.213, -4.5], [-2.25, 1.58, -4.5], [-13.502, 4.744, -2.25], [-15.753, 3.273, -2.25], [-9.002, 4.744, -2.25], [-11.252, 3.273, -2.25], [-4.501, 4.744, -2.25], [-6.751, 3.273, -2.25], [0.0, 4.744, -2.25], [-2.25, 3.273, -2.25], [-13.502, 6.213, 0.0], [-15.753, 1.58, 0.0], [-9.002, 6.213, 0.0], [-11.252, 1.58, 0.0], [-4.501, 6.213, 0.0], [-6.751, 1.58, 0.0], [0.0, 6.213, 0.0], [-2.25, 1.58, 0.0], [-13.502, 4.744, 2.25], [-15.753, 3.273, 2.25], [-9.002, 4.744, 2.25], [-11.252, 3.273, 2.25], [-4.501, 4.744, 2.25], [-6.751, 3.273, 2.25], [0.0, 4.744, 2.25], [-2.25, 3.273, 2.25], [-13.502, 6.213, 4.5], [-15.753, 1.58, 4.5], [-9.002, 6.213, 4.5], [-11.252, 1.58, 4.5], [-4.501, 6.213, 4.5], [-6.751, 1.58, 4.5], [0.0, 6.213, 4.5], [-2.25, 1.58, 4.5], [-13.513, 4.708, 6.71], [-15.795, 3.28, 6.726], [-8.978, 4.731, 6.74], [-11.231, 3.279, 6.727], [-4.512, 4.764, 6.791], [-6.724, 3.242, 6.764], [-0.046, 4.731, 6.74], [-2.299, 3.242, 6.764], [-13.515, 6.28, 8.85], [-0.066, 6.249, 8.936], [-8.964, 6.244, 8.94], [-15.792, 1.579, 8.975], [-11.239, 1.578, 8.976], [-4.515, 6.167, 9.09], [-6.724, 1.599, 9.067], [-2.308, 1.6, 9.067], [-13.526, 4.8, 11.099], [-15.757, 3.372, 11.128], [-11.295, 3.368, 11.132], [-0.025, 4.738, 11.171], [-9.023, 4.734, 11.174], [-2.279, 3.291, 11.332], [-6.77, 3.284, 11.335], [-4.526, 4.752, 11.412], [-15.708, 1.639, 13.371], [-13.532, 6.125, 13.37], [-11.355, 1.637, 13.375], [-17.873, 6.082, 13.437], [-9.191, 6.074, 13.444], [-6.913, 1.471, 13.51], [-2.149, 1.479, 13.508], [-4.532, 6.045, 13.824], [-9.845, 5.252, 15.92], [-17.248, 5.254, 15.918], [-13.546, 5.27, 15.893], [-6.259, 5.195, 16.001], [-2.841, 5.196, 16.001], [-7.99, 2.065, 16.051], [-4.551, 2.115, 16.095], [-1.109, 2.066, 16.055], [-11.678, 2.089, 16.03], [-15.419, 2.09, 16.03], [-13.55, 3.17, 16.971], [-17.222, 3.181, 17.026], [-9.881, 3.181, 17.03], [-15.395, 6.277, 17.04], [-11.7, 6.277, 17.04], [-1.038, 6.29, 17.125], [-8.06, 6.293, 17.128], [-4.553, 0.014, 17.23], [-2.79, 3.175, 17.214], [-6.313, 3.172, 17.216], [-13.55, 1.029, 18.224], [-9.911, 1.05, 18.275], [-17.188, 1.048, 18.273], [-4.55, 4.247, 18.396], [-2.774, 1.069, 18.396], [-6.325, 1.069, 18.401], [-8.14, 4.23, 18.372], [-15.359, 4.214, 18.289], [-0.958, 4.23, 18.372], [-11.743, 4.215, 18.293], [-6.348, 3.167, 19.685], [-4.546, 0.002, 19.712], [-9.952, 3.16, 19.566], [-8.159, -0.003, 19.633], [-13.549, 3.151, 19.512], [-11.743, 0.003, 19.55], [-17.146, 3.16, 19.563], [-15.355, 0.001, 19.549], [-2.746, 3.167, 19.683], [-0.935, -0.002, 19.631], [-4.548, 2.102, 20.916], [-2.742, 5.262, 20.9], [-8.155, 2.098, 20.853], [-6.353, 5.262, 20.901], [-11.749, 2.103, 20.778], [-9.954, 5.26, 20.826], [-15.349, 2.103, 20.777], [-13.549, 5.264, 20.756], [-0.941, 2.098, 20.852], [-17.145, 5.26, 20.824], [-6.353, 3.152, 22.136], [-4.548, -0.008, 22.154], [-9.95, 3.161, 22.051], [-8.148, 0.002, 22.099], [-13.549, 3.181, 21.997], [-11.755, 0.011, 22.019], [-17.149, 3.161, 22.049], [-15.344, 0.013, 22.018], [-2.743, 3.153, 22.134], [-0.947, 0.002, 22.097], [-4.549, 4.223, 23.377], [-2.747, 1.068, 23.373], [-8.151, 4.222, 23.33], [-6.351, 1.068, 23.374], [-11.75, 4.22, 23.261], [-9.948, 1.07, 23.302], [-15.352, 4.22, 23.259], [-13.551, 1.07, 23.249], [-0.947, 4.222, 23.329], [-17.153, 1.07, 23.301], [-6.342, 3.166, 24.616], [-4.548, 0.024, 24.614], [-9.946, 3.164, 24.544], [-8.15, 0.002, 24.571], [-13.55, 3.13, 24.485], [-11.741, 0.003, 24.486], [-17.153, 3.164, 24.543], [-15.359, 0.002, 24.485], [-2.754, 3.165, 24.615], [-0.946, 0.002, 24.57], [-4.548, 2.121, 25.888], [-2.747, 5.26, 25.83], [-8.145, 2.107, 25.813], [-6.351, 5.26, 25.831], [-11.746, 2.114, 25.762], [-9.95, 5.244, 25.779], [-15.354, 2.113, 25.761], [-13.55, 5.255, 25.651], [-0.952, 2.107, 25.812], [-17.151, 5.244, 25.779]]}, "structure_relaxed_in_r2scan": {"lattice_angstrom": [[0.0, 6.324, 0.0], [-18.003, 0.0, 0.0], [-6.807, 0.043, 44.765]], "species": ["Ni", "Ni", "Ni", "Ni", "Ni", "Ni", "Ni", "Ni", "Ni", "Ni", "As", "As", "As", "As", "As", "As", "As", "As", "As", "As", "Ni", "Ni", "Ni", "Ni", "Ni", "Ni", "Ni", "Ni", "Ni", "Ni", "As", "Te", "Te", "Te", "Te", "Te", "Cd", "Cd", "Cd", "Cd", "Cd", "Se", "Se", "Se", "Se", "Cd", "Cd", "Cd", "Te", "Cd", "Cd", "Te", "Te", "Te", "Cd", "Cd", "Se", "Cd", "Se", "Cd", "Se", "Cd", "Se", "Cd", "Cd", "Te", "Cd", "Te", "Cd", "Te", "Cd", "Te", "Se", "Cd", "Se", "Cd", "Se", "Cd", "Se", "Cd", "Cd", "Te", "Cd", "Te", "Cd", "Te", "Cd", "Te", "Se", "Cd", "Se", "Cd", "Se", "Cd", "Se", "Cd", "Cd", "Te", "Cd", "Te", "Cd", "Te", "Cd", "Te", "Se", "Cd", "Se", "Cd", "Se", "Cd", "Se", "Cd", "Cd", "Cd", "Cd", "Te", "Te", "Cd", "Te", "Te", "Se", "Cd", "Cd", "Se", "Se", "Cd", "Cd", "Se", "Te", "Cd", "Te", "Cd", "Cd", "Te", "Te", "Cd", "As", "As", "As", "As", "As", "As", "As", "As", "As", "As", "Ni", "Ni", "Ni", "Ni", "Ni", "Ni", "Ni", "Ni", "Ni", "Ni", "As", "As", "As", "As", "As", "As", "As", "As", "As", "As", "Ni", "Ni", "Ni", "Ni", "Ni", "Ni", "Ni", "Ni", "Ni", "Ni", "As", "As", "As", "As", "As", "As", "As", "As", "As", "As", "Ni", "Ni", "Ni", "Ni", "Ni", "Ni", "Ni", "Ni", "Ni", "Ni", "As", "As", "As", "As", "As", "As", "As", "As", "As", "As", "Ni", "Ni", "Ni", "Ni", "Ni", "Ni", "Ni", "Ni", "Ni", "Ni", "As", "As", "As", "As", "As", "As", "As", "As", "As", "As"], "cartesian_positions_angstrom": [[-8.524, 6.236, -17.798], [-4.963, 6.235, -17.797], [-15.744, 6.237, -17.67], [-1.355, 6.26, -17.702], [-12.13, 6.261, -17.704], [-6.742, 3.221, -17.76], [-3.135, 3.092, -17.678], [-10.352, 3.093, -17.679], [-13.93, 3.146, -17.612], [-17.557, 3.146, -17.611], [-6.743, 1.056, -16.694], [-17.578, 1.003, -16.474], [-13.911, 1.003, -16.474], [-3.205, 1.009, -16.503], [-10.282, 1.01, -16.504], [-8.534, 4.216, -16.38], [-4.951, 4.216, -16.379], [-1.357, 4.233, -16.299], [-12.128, 4.234, -16.3], [-15.744, 4.239, -16.232], [-5.059, 0.004, -15.345], [-8.428, 0.005, -15.346], [-15.745, 0.048, -15.229], [-1.456, 0.008, -15.25], [-12.031, 0.009, -15.252], [-6.743, 3.003, -15.322], [-17.558, 3.12, -15.153], [-3.169, 3.177, -15.201], [-10.316, 3.177, -15.202], [-13.93, 3.12, -15.153], [-6.744, 5.134, -14.227], [-15.744, 2.068, -13.722], [-12.079, 2.052, -13.76], [-8.555, 1.993, -13.805], [-1.407, 2.052, -13.759], [-4.931, 1.993, -13.805], [-17.603, 5.38, -13.691], [-13.885, 5.38, -13.692], [-3.312, 5.384, -13.642], [-10.175, 5.384, -13.642], [-6.744, 3.695, -11.735], [-9.242, 4.733, -11.188], [-4.248, 4.734, -11.188], [-13.576, 4.767, -11.098], [-17.915, 4.766, -11.097], [-2.074, 3.194, -11.12], [-11.416, 3.194, -11.12], [-15.745, 3.247, -11.066], [-6.746, 1.729, -9.349], [-8.919, 6.277, -9.026], [-4.572, 6.278, -9.026], [-2.238, 1.528, -8.918], [-11.252, 1.529, -8.917], [-15.747, 1.521, -8.907], [-18.002, 6.197, -8.852], [-13.491, 6.197, -8.851], [-13.479, 4.684, -6.678], [-15.751, 3.28, -6.721], [-8.932, 4.768, -6.776], [-11.163, 3.309, -6.734], [-4.565, 4.769, -6.776], [-6.749, 3.151, -6.884], [-0.019, 4.685, -6.678], [-2.335, 3.308, -6.735], [-13.502, 6.213, -4.5], [-15.753, 1.58, -4.5], [-9.002, 6.213, -4.5], [-11.252, 1.58, -4.5], [-4.501, 6.213, -4.5], [-6.751, 1.58, -4.5], [0.0, 6.213, -4.5], [-2.25, 1.58, -4.5], [-13.502, 4.744, -2.25], [-15.753, 3.273, -2.25], [-9.002, 4.744, -2.25], [-11.252, 3.273, -2.25], [-4.501, 4.744, -2.25], [-6.751, 3.273, -2.25], [0.0, 4.744, -2.25], [-2.25, 3.273, -2.25], [-13.502, 6.213, 0.0], [-15.753, 1.58, 0.0], [-9.002, 6.213, 0.0], [-11.252, 1.58, 0.0], [-4.501, 6.213, 0.0], [-6.751, 1.58, 0.0], [0.0, 6.213, 0.0], [-2.25, 1.58, 0.0], [-13.502, 4.744, 2.25], [-15.753, 3.273, 2.25], [-9.002, 4.744, 2.25], [-11.252, 3.273, 2.25], [-4.501, 4.744, 2.25], [-6.751, 3.273, 2.25], [0.0, 4.744, 2.25], [-2.25, 3.273, 2.25], [-13.502, 6.213, 4.5], [-15.753, 1.58, 4.5], [-9.002, 6.213, 4.5], [-11.252, 1.58, 4.5], [-4.501, 6.213, 4.5], [-6.751, 1.58, 4.5], [0.0, 6.213, 4.5], [-2.25, 1.58, 4.5], [-13.51, 4.714, 6.704], [-15.79, 3.286, 6.744], [-8.982, 4.735, 6.728], [-11.23, 3.284, 6.746], [-4.509, 4.765, 6.767], [-6.726, 3.257, 6.773], [-0.037, 4.735, 6.727], [-2.294, 3.257, 6.772], [-13.515, 6.272, 8.868], [-0.062, 6.233, 8.953], [-8.966, 6.228, 8.96], [-15.791, 1.575, 8.973], [-11.24, 1.574, 8.975], [-4.516, 6.165, 9.088], [-6.732, 1.589, 9.034], [-2.299, 1.589, 9.035], [-13.523, 4.792, 11.094], [-15.756, 3.372, 11.142], [-11.291, 3.369, 11.145], [-0.024, 4.72, 11.158], [-9.018, 4.714, 11.163], [-2.278, 3.267, 11.331], [-6.762, 3.258, 11.337], [-4.521, 4.713, 11.34], [-15.72, 1.625, 13.363], [-13.53, 6.127, 13.393], [-11.34, 1.624, 13.367], [-17.906, 6.086, 13.449], [-9.152, 6.083, 13.454], [-6.839, 1.42, 13.46], [-2.208, 1.436, 13.461], [-4.525, 5.987, 13.786], [-9.836, 5.269, 15.943], [-17.26, 5.27, 15.942], [-13.547, 5.276, 15.925], [-6.282, 5.208, 15.998], [-2.822, 5.207, 15.994], [-8.016, 2.092, 16.038], [-4.553, 2.175, 16.064], [-1.086, 2.088, 16.038], [-11.673, 2.087, 16.035], [-15.421, 2.087, 16.033], [-13.549, 3.172, 16.972], [-17.201, 3.204, 17.045], [-9.901, 3.208, 17.055], [-15.396, 6.287, 17.025], [-11.7, 6.288, 17.027], [-1.026, 6.322, 17.123], [-8.073, 6.326, 17.129], [-4.55, 0.056, 17.164], [-2.772, 3.201, 17.213], [-6.328, 3.2, 17.218], [-13.549, 1.043, 18.24], [-9.908, 1.076, 18.289], [-17.19, 1.072, 18.288], [-4.55, 4.292, 18.331], [-2.775, 1.101, 18.355], [-6.325, 1.1, 18.356], [-8.136, 4.252, 18.35], [-15.358, 4.236, 18.319], [-0.962, 4.251, 18.352], [-11.744, 4.238, 18.324], [-6.325, 3.152, 19.682], [-4.548, 0.004, 19.668], [-9.92, 3.159, 19.572], [-8.144, -0.012, 19.622], [-13.551, 3.149, 19.508], [-11.737, 0.008, 19.536], [-17.179, 3.16, 19.566], [-15.363, 0.007, 19.535], [-2.775, 3.153, 19.678], [-0.955, -0.011, 19.617], [-4.548, 2.082, 20.916], [-2.748, 5.252, 20.88], [-8.149, 2.087, 20.839], [-6.348, 5.251, 20.882], [-11.746, 2.094, 20.762], [-9.95, 5.255, 20.807], [-15.355, 2.094, 20.758], [-13.55, 5.256, 20.715], [-0.948, 2.088, 20.835], [-17.15, 5.255, 20.803], [-6.356, 3.146, 22.144], [-4.549, -0.026, 22.148], [-9.948, 3.144, 22.07], [-8.152, 0.004, 22.106], [-13.55, 3.189, 22.016], [-11.762, 0.007, 22.033], [-17.152, 3.144, 22.067], [-15.339, 0.009, 22.032], [-2.741, 3.147, 22.142], [-0.944, 0.004, 22.104], [-4.549, 4.237, 23.394], [-2.747, 1.076, 23.386], [-8.15, 4.23, 23.33], [-6.35, 1.075, 23.389], [-11.748, 4.234, 23.279], [-9.941, 1.076, 23.333], [-15.353, 4.234, 23.276], [-13.55, 1.078, 23.264], [-0.947, 4.231, 23.328], [-17.159, 1.076, 23.332], [-6.343, 3.18, 24.635], [-4.548, 0.034, 24.629], [-9.948, 3.196, 24.568], [-8.14, -0.02, 24.592], [-13.551, 3.152, 24.51], [-11.731, 0.004, 24.512], [-17.151, 3.196, 24.566], [-15.369, 0.002, 24.511], [-2.755, 3.179, 24.634], [-0.958, -0.02, 24.59], [-4.548, 2.101, 25.91], [-2.754, 5.249, 25.855], [-8.142, 2.094, 25.817], [-6.343, 5.249, 25.856], [-11.744, 2.106, 25.783], [-9.945, 5.235, 25.833], [-15.356, 2.107, 25.782], [-13.55, 5.25, 25.676], [-0.954, 2.094, 25.815], [-17.155, 5.235, 25.831]]}}, {"contact_face": "(10-10)", "contact_strains_percent": [3.2, 1.7], "area_angstrom2": 56.9, "formula": "As26Cd24Ni30Se11Te12", "electron_barrier_eV": -0.0, "hole_barrier_eV": 1.1, "interface_energy_J_per_m2": 0.93, "rough_electron_barriers_at_the_semiconductors_upper_and_lower_faces_from_the_field_in_its_middle_eV": [-0.27, 0.26], "k_mesh": [4, 4, 1], "largest_force_eV_per_angstrom": 0.068, "relaxation_settled": true, "thickest_mixed_layer_angstrom": 0.0, "contact_atoms": 56, "contact_atoms_over_3.6_angstrom_from_the_semiconductors": 36, "structure_from_the_learned_potential": {"lattice_angstrom": [[0.0, 6.324, 0.0], [-9.002, 0.0, 0.0], [-4.003, -1.878, 40.135]], "species": ["As", "As", "As", "As", "As", "As", "Ni", "Ni", "Ni", "Ni", "Ni", "Ni", "As", "As", "Cd", "Se", "Cd", "Te", "Cd", "Cd", "Te", "Se", "Cd", "Se", "Cd", "Cd", "Te", "Cd", "Te", "Se", "Cd", "Se", "Cd", "Cd", "Te", "Cd", "Te", "Se", "Cd", "Se", "Cd", "Cd", "Te", "Cd", "Te", "Se", "Cd", "Se", "Cd", "Cd", "Cd", "Te", "Te", "Se", "Cd", "Se", "Cd", "Cd", "Te", "Cd", "Te", "Ni", "Ni", "Ni", "Ni", "Ni", "Ni", "As", "As", "As", "As", "As", "As", "Ni", "Ni", "Ni", "Ni", "Ni", "Ni", "As", "As", "As", "As", "As", "As", "Ni", "Ni", "Ni", "Ni", "Ni", "Ni", "As", "As", "As", "As", "As", "As", "Ni", "Ni", "Ni", "Ni", "Ni", "Ni"], "cartesian_positions_angstrom": [[-5.176, 4.231, -14.932], [-8.263, 2.239, -14.963], [-2.121, 6.282, -14.88], [-2.158, 3.151, -13.868], [-8.118, 5.262, -13.822], [-5.214, 1.247, -13.673], [-7.539, 1.056, -13.133], [-5.879, 5.393, -13.045], [-8.952, 3.194, -12.966], [-2.886, 1.102, -12.94], [-4.308, 3.347, -12.916], [-1.394, 5.33, -12.854], [-0.604, 1.077, -11.963], [-3.917, 5.401, -11.745], [-6.643, 3.213, -11.573], [-0.473, 4.278, -10.838], [-2.894, 2.918, -10.763], [-6.652, 1.604, -9.188], [-4.522, 6.016, -9.12], [-8.982, 6.345, -9.102], [-2.361, 1.41, -8.545], [-4.584, 4.711, -6.759], [-6.797, 3.168, -6.814], [0.05, 4.802, -6.791], [-2.232, 3.464, -6.609], [-4.501, 6.213, -4.5], [-6.751, 1.58, -4.5], [0.0, 6.213, -4.5], [-2.25, 1.58, -4.5], [-4.501, 4.744, -2.25], [-6.751, 3.273, -2.25], [0.0, 4.744, -2.25], [-2.25, 3.273, -2.25], [-4.501, 6.213, 0.0], [-6.751, 1.58, 0.0], [0.0, 6.213, 0.0], [-2.25, 1.58, 0.0], [-4.501, 4.744, 2.25], [-6.751, 3.273, 2.25], [0.0, 4.744, 2.25], [-2.25, 3.273, 2.25], [-4.501, 6.213, 4.5], [-6.751, 1.58, 4.5], [0.0, 6.213, 4.5], [-2.25, 1.58, 4.5], [-4.515, 4.69, 6.693], [-6.812, 3.264, 6.744], [-0.024, 4.765, 6.775], [-2.233, 3.234, 6.774], [-4.6, 0.0, 8.747], [-8.953, 6.198, 9.039], [-2.252, 1.532, 9.049], [-6.805, 1.673, 9.081], [-4.596, 4.816, 10.95], [-2.318, 3.388, 11.099], [-0.016, 4.737, 11.319], [-6.776, 3.272, 11.433], [-3.857, 6.198, 13.057], [-6.404, 1.454, 13.704], [-0.159, 5.511, 13.905], [-3.012, 3.28, 13.955], [-2.48, 5.471, 15.222], [-5.475, 3.402, 15.202], [-3.884, 1.254, 15.26], [-6.883, 5.612, 15.315], [-8.388, 1.36, 15.297], [-0.956, 3.351, 15.399], [-7.718, 3.548, 16.027], [-1.59, 1.156, 16.062], [-4.698, 5.481, 16.126], [-4.678, 2.352, 17.181], [-7.72, 0.276, 17.237], [-1.7, 4.525, 17.239], [-6.936, 2.397, 18.084], [-2.405, 2.361, 18.08], [-5.473, 0.254, 18.171], [-3.928, 4.469, 18.176], [-8.426, 4.496, 18.196], [-0.949, 0.244, 18.261], [-0.177, 2.372, 19.164], [-6.179, 4.457, 19.155], [-3.218, 0.298, 19.151], [-3.161, 3.395, 20.202], [-0.171, 5.513, 20.257], [-6.216, 1.346, 20.212], [-3.944, 1.318, 21.202], [-0.934, 3.425, 21.23], [-6.934, 5.538, 21.211], [-2.432, 5.533, 21.192], [-8.44, 1.316, 21.228], [-5.448, 3.428, 21.2], [-1.678, 1.294, 22.176], [-7.714, 3.464, 22.233], [-4.669, 5.51, 22.18], [-4.705, 2.389, 23.243], [-1.665, 4.487, 23.268], [-7.711, 0.254, 23.274], [-5.478, 0.228, 24.208], [-2.42, 2.389, 24.171], [-8.432, 4.518, 24.39], [-3.892, 4.492, 24.28], [-0.967, 0.265, 24.265], [-6.966, 2.356, 24.231]]}, "structure_relaxed_in_r2scan": {"lattice_angstrom": [[0.0, 6.324, 0.0], [-9.002, 0.0, 0.0], [-3.991, -1.865, 40.129]], "species": ["As", "As", "As", "As", "As", "As", "Ni", "Ni", "Ni", "Ni", "Ni", "Ni", "As", "As", "Cd", "Se", "Cd", "Te", "Cd", "Cd", "Te", "Se", "Cd", "Se", "Cd", "Cd", "Te", "Cd", "Te", "Se", "Cd", "Se", "Cd", "Cd", "Te", "Cd", "Te", "Se", "Cd", "Se", "Cd", "Cd", "Te", "Cd", "Te", "Se", "Cd", "Se", "Cd", "Cd", "Cd", "Te", "Te", "Se", "Cd", "Se", "Cd", "Cd", "Te", "Cd", "Te", "Ni", "Ni", "Ni", "Ni", "Ni", "Ni", "As", "As", "As", "As", "As", "As", "Ni", "Ni", "Ni", "Ni", "Ni", "Ni", "As", "As", "As", "As", "As", "As", "Ni", "Ni", "Ni", "Ni", "Ni", "Ni", "As", "As", "As", "As", "As", "As", "Ni", "Ni", "Ni", "Ni", "Ni", "Ni"], "cartesian_positions_angstrom": [[-5.2, 4.248, -14.944], [-8.235, 2.209, -14.957], [-2.146, 6.286, -14.88], [-2.131, 3.112, -13.877], [-8.125, 5.254, -13.834], [-5.236, 1.29, -13.674], [-7.548, 1.038, -13.111], [-5.863, 5.411, -13.069], [-8.952, 3.194, -12.951], [-2.924, 1.077, -12.935], [-4.26, 3.398, -12.924], [-1.48, 5.301, -12.813], [-0.61, 1.061, -11.994], [-3.924, 5.431, -11.74], [-6.628, 3.198, -11.636], [-0.52, 4.279, -10.833], [-2.93, 2.843, -10.766], [-6.647, 1.626, -9.182], [-4.522, 6.024, -9.125], [-8.972, 6.355, -9.149], [-2.354, 1.397, -8.508], [-4.577, 4.716, -6.753], [-6.792, 3.189, -6.814], [0.068, 4.814, -6.791], [-2.217, 3.481, -6.623], [-4.501, 6.213, -4.5], [-6.751, 1.58, -4.5], [0.0, 6.213, -4.5], [-2.25, 1.58, -4.5], [-4.501, 4.744, -2.25], [-6.751, 3.273, -2.25], [0.0, 4.744, -2.25], [-2.25, 3.273, -2.25], [-4.501, 6.213, 0.0], [-6.751, 1.58, 0.0], [0.0, 6.213, 0.0], [-2.25, 1.58, 0.0], [-4.501, 4.744, 2.25], [-6.751, 3.273, 2.25], [0.0, 4.744, 2.25], [-2.25, 3.273, 2.25], [-4.501, 6.213, 4.5], [-6.751, 1.58, 4.5], [0.0, 6.213, 4.5], [-2.25, 1.58, 4.5], [-4.511, 4.689, 6.677], [-6.804, 3.269, 6.756], [-0.021, 4.766, 6.769], [-2.23, 3.242, 6.782], [-4.6, 0.005, 8.749], [-8.946, 6.189, 9.044], [-2.244, 1.532, 9.051], [-6.805, 1.679, 9.086], [-4.579, 4.804, 10.916], [-2.286, 3.405, 11.114], [0.006, 4.752, 11.32], [-6.755, 3.284, 11.478], [-3.914, 6.151, 13.073], [-6.406, 1.451, 13.714], [-0.174, 5.504, 13.95], [-3.007, 3.25, 13.95], [-2.505, 5.451, 15.215], [-5.459, 3.386, 15.189], [-3.927, 1.248, 15.249], [-6.876, 5.609, 15.326], [-8.383, 1.359, 15.301], [-0.974, 3.328, 15.408], [-7.723, 3.548, 16.004], [-1.584, 1.14, 16.053], [-4.709, 5.475, 16.136], [-4.689, 2.352, 17.179], [-7.731, 0.274, 17.236], [-1.688, 4.505, 17.244], [-6.916, 2.388, 18.099], [-2.435, 2.347, 18.102], [-5.498, 0.224, 18.214], [-3.914, 4.482, 18.186], [-8.406, 4.486, 18.204], [-0.963, 0.226, 18.279], [-0.186, 2.372, 19.16], [-6.164, 4.429, 19.148], [-3.24, 0.312, 19.127], [-3.151, 3.389, 20.197], [-0.153, 5.503, 20.243], [-6.222, 1.351, 20.216], [-3.941, 1.316, 21.214], [-0.938, 3.424, 21.243], [-6.915, 5.534, 21.19], [-2.422, 5.548, 21.12], [-8.439, 1.315, 21.242], [-5.445, 3.421, 21.211], [-1.671, 1.281, 22.167], [-7.706, 3.468, 22.23], [-4.656, 5.506, 22.172], [-4.709, 2.405, 23.25], [-1.68, 4.524, 23.26], [-7.676, 0.24, 23.273], [-5.427, 0.261, 24.169], [-2.424, 2.39, 24.132], [-8.392, 4.527, 24.348], [-3.922, 4.478, 24.256], [-0.94, 0.286, 24.24], [-6.967, 2.347, 24.217]]}}, {"contact_face": "(0001)", "contact_strains_percent": [1.4, -6.3], "area_angstrom2": 85.4, "formula": "As42Cd39Ni48Se18Te22", "electron_barrier_eV": -0.25, "hole_barrier_eV": 1.35, "interface_energy_J_per_m2": 0.93, "rough_electron_barriers_at_the_semiconductors_upper_and_lower_faces_from_the_field_in_its_middle_eV": [-0.2, -0.31], "k_mesh": [4, 2, 1], "largest_force_eV_per_angstrom": 0.084, "relaxation_settled": true, "thickest_mixed_layer_angstrom": 0.0, "contact_atoms": 90, "contact_atoms_over_3.6_angstrom_from_the_semiconductors": 56, "structure_from_the_learned_potential": {"lattice_angstrom": [[0.0, 6.324, 0.0], [-13.502, 0.0, 0.0], [0.014, -0.147, 43.495]], "species": ["Ni", "Ni", "Ni", "Ni", "Ni", "Ni", "Ni", "Ni", "As", "As", "As", "As", "As", "As", "As", "As", "Ni", "Ni", "Ni", "Ni", "Ni", "Ni", "Ni", "Ni", "Te", "Te", "Te", "Te", "Cd", "Cd", "Cd", "Cd", "Se", "Se", "Se", "Cd", "Cd", "Te", "Cd", "Te", "Te", "Cd", "Cd", "Se", "Cd", "Se", "Cd", "Se", "Cd", "Cd", "Te", "Cd", "Te", "Cd", "Te", "Se", "Cd", "Se", "Cd", "Se", "Cd", "Cd", "Te", "Cd", "Te", "Cd", "Te", "Se", "Cd", "Se", "Cd", "Se", "Cd", "Cd", "Te", "Cd", "Te", "Cd", "Te", "Se", "Cd", "Se", "Cd", "Se", "Cd", "Cd", "Cd", "Te", "Te", "Cd", "Te", "Cd", "Cd", "Se", "Se", "Se", "Cd", "Cd", "Cd", "Cd", "Te", "Te", "As", "Te", "As", "Ni", "Ni", "Ni", "Ni", "Ni", "Ni", "Ni", "Ni", "As", "As", "As", "As", "As", "As", "As", "As", "Ni", "Ni", "Ni", "Ni", "Ni", "Ni", "Ni", "Ni", "As", "As", "As", "As", "As", "As", "As", "As", "Ni", "Ni", "Ni", "Ni", "Ni", "Ni", "Ni", "Ni", "As", "As", "As", "As", "As", "As", "As", "As", "Ni", "Ni", "Ni", "Ni", "Ni", "Ni", "Ni", "Ni", "As", "As", "As", "As", "As", "As", "As", "As"], "cartesian_positions_angstrom": [[-8.468, 0.18, -18.076], [-10.313, 3.393, -18.022], [-6.8, 3.432, -17.995], [-5.293, 0.212, -17.949], [-11.977, 0.133, -17.948], [-1.728, 0.104, -17.849], [-3.444, 3.326, -17.845], [-0.124, 3.343, -17.823], [-10.209, 1.318, -16.851], [-8.572, 4.476, -16.769], [-3.515, 1.254, -16.675], [-5.172, 4.475, -16.6], [-6.951, 1.339, -16.629], [-11.885, 4.475, -16.526], [-0.057, 1.216, -16.54], [-1.745, 4.446, -16.36], [-8.698, 0.213, -15.579], [-10.105, 3.328, -15.531], [-7.012, 3.358, -15.486], [-5.2, 0.207, -15.438], [-11.69, 0.206, -15.405], [-1.874, 0.23, -15.33], [-3.551, 3.391, -15.303], [-13.447, 3.28, -15.282], [-7.044, 5.464, -14.035], [-5.366, 2.259, -13.875], [-1.778, 2.277, -13.8], [-11.524, 2.218, -13.793], [-0.005, 5.567, -13.738], [-10.12, 5.383, -13.647], [-3.551, 5.573, -13.596], [-6.666, 3.43, -11.404], [-9.139, 4.624, -11.24], [-4.354, 4.829, -11.171], [-13.502, 4.852, -11.164], [-2.172, 3.301, -11.09], [-11.401, 3.224, -11.054], [-6.775, 1.633, -9.195], [-8.972, 6.179, -9.054], [-2.239, 1.588, -8.941], [-11.242, 1.512, -8.923], [-4.52, 6.298, -8.924], [-13.514, 6.23, -8.85], [-8.97, 4.757, -6.781], [-11.204, 3.286, -6.714], [-4.553, 4.744, -6.759], [-6.775, 3.194, -6.803], [0.002, 4.694, -6.704], [-2.296, 3.305, -6.699], [-9.002, 6.213, -4.5], [-11.252, 1.58, -4.5], [-4.501, 6.213, -4.5], [-6.751, 1.58, -4.5], [0.0, 6.213, -4.5], [-2.25, 1.58, -4.5], [-9.002, 4.744, -2.25], [-11.252, 3.273, -2.25], [-4.501, 4.744, -2.25], [-6.751, 3.273, -2.25], [0.0, 4.744, -2.25], [-2.25, 3.273, -2.25], [-9.002, 6.213, 0.0], [-11.252, 1.58, 0.0], [-4.501, 6.213, 0.0], [-6.751, 1.58, 0.0], [0.0, 6.213, 0.0], [-2.25, 1.58, 0.0], [-9.002, 4.744, 2.25], [-11.252, 3.273, 2.25], [-4.501, 4.744, 2.25], [-6.751, 3.273, 2.25], [0.0, 4.744, 2.25], [-2.25, 3.273, 2.25], [-9.002, 6.213, 4.5], [-11.252, 1.58, 4.5], [-4.501, 6.213, 4.5], [-6.751, 1.58, 4.5], [0.0, 6.213, 4.5], [-2.25, 1.58, 4.5], [-8.956, 4.756, 6.777], [-11.191, 3.294, 6.713], [-4.556, 4.743, 6.765], [-6.764, 3.176, 6.824], [0.004, 4.683, 6.691], [-2.302, 3.304, 6.704], [-13.497, 6.24, 8.822], [-4.584, 6.266, 8.958], [-2.266, 1.526, 8.9], [-11.229, 1.523, 8.917], [-8.943, 6.213, 9.028], [-6.77, 1.674, 9.243], [-2.18, 3.292, 10.989], [-11.304, 3.259, 11.038], [-13.494, 4.784, 11.088], [-4.343, 4.785, 11.204], [-9.09, 4.707, 11.246], [-6.632, 3.372, 11.598], [-10.078, 5.422, 13.626], [-0.132, 5.426, 13.652], [-3.684, 5.478, 13.674], [-11.89, 2.096, 13.696], [-2.018, 2.134, 13.7], [-5.199, 1.993, 13.783], [-8.395, 2.03, 13.803], [-6.747, 5.21, 14.255], [-0.164, 3.131, 15.211], [-10.166, 3.166, 15.266], [-3.766, 3.092, 15.295], [-11.855, 0.094, 15.299], [-1.877, 0.153, 15.312], [-6.613, 3.023, 15.388], [-5.263, 0.295, 15.426], [-8.402, 0.092, 15.425], [-1.87, 4.331, 16.254], [-11.926, 4.305, 16.342], [-8.493, 4.303, 16.407], [-5.172, 4.408, 16.572], [-0.115, 1.093, 16.574], [-10.185, 1.099, 16.624], [-3.486, 1.154, 16.728], [-6.855, 1.185, 16.881], [-0.134, 3.218, 17.741], [-10.248, 3.182, 17.804], [-3.367, 3.281, 17.824], [-11.927, -0.038, 17.818], [-1.786, -0.097, 17.829], [-6.91, 3.367, 17.897], [-8.542, -0.069, 17.927], [-5.144, 0.011, 17.972], [-11.956, 2.082, 19.054], [-10.265, 5.216, 19.131], [-1.747, 2.084, 19.093], [-0.097, 5.204, 19.104], [-5.136, 2.152, 19.1], [-3.441, 5.245, 19.227], [-8.569, 2.119, 19.165], [-6.848, 5.267, 19.299], [-0.076, 3.194, 20.4], [-11.963, 0.036, 20.39], [-3.439, 3.176, 20.42], [-1.726, 0.061, 20.411], [-6.819, 3.158, 20.437], [-5.14, 0.069, 20.477], [-10.321, 3.205, 20.401], [-8.586, 0.056, 20.429], [-11.948, 4.302, 21.752], [-10.277, 1.15, 21.664], [-1.772, 4.323, 21.692], [-0.116, 1.162, 21.736], [-5.112, 4.288, 21.728], [-3.424, 1.176, 21.697], [-8.565, 4.272, 21.656], [-6.83, 1.134, 21.755], [-0.156, 3.191, 23.025], [-11.942, 0.048, 22.982], [-3.404, 3.227, 23.041], [-1.832, 0.053, 23.042], [-6.845, 3.194, 22.971], [-5.023, 0.03, 23.011], [-10.236, 3.157, 22.967], [-8.581, 0.03, 22.93], [-11.975, 2.088, 24.273], [-10.246, 5.26, 24.218], [-1.766, 2.069, 24.375], [-0.121, 5.22, 24.268], [-5.12, 2.119, 24.259], [-3.457, 5.242, 24.435], [-8.523, 2.123, 24.266], [-6.817, 5.272, 24.11]]}, "structure_relaxed_in_r2scan": {"lattice_angstrom": [[0.0, 6.324, 0.0], [-13.502, 0.0, 0.0], [0.004, -0.162, 43.467]], "species": ["Ni", "Ni", "Ni", "Ni", "Ni", "Ni", "Ni", "Ni", "As", "As", "As", "As", "As", "As", "As", "As", "Ni", "Ni", "Ni", "Ni", "Ni", "Ni", "Ni", "Ni", "Te", "Te", "Te", "Te", "Cd", "Cd", "Cd", "Cd", "Se", "Se", "Se", "Cd", "Cd", "Te", "Cd", "Te", "Te", "Cd", "Cd", "Se", "Cd", "Se", "Cd", "Se", "Cd", "Cd", "Te", "Cd", "Te", "Cd", "Te", "Se", "Cd", "Se", "Cd", "Se", "Cd", "Cd", "Te", "Cd", "Te", "Cd", "Te", "Se", "Cd", "Se", "Cd", "Se", "Cd", "Cd", "Te", "Cd", "Te", "Cd", "Te", "Se", "Cd", "Se", "Cd", "Se", "Cd", "Cd", "Cd", "Te", "Te", "Cd", "Te", "Cd", "Cd", "Se", "Se", "Se", "Cd", "Cd", "Cd", "Cd", "Te", "Te", "As", "Te", "As", "Ni", "Ni", "Ni", "Ni", "Ni", "Ni", "Ni", "Ni", "As", "As", "As", "As", "As", "As", "As", "As", "Ni", "Ni", "Ni", "Ni", "Ni", "Ni", "Ni", "Ni", "As", "As", "As", "As", "As", "As", "As", "As", "Ni", "Ni", "Ni", "Ni", "Ni", "Ni", "Ni", "Ni", "As", "As", "As", "As", "As", "As", "As", "As", "Ni", "Ni", "Ni", "Ni", "Ni", "Ni", "Ni", "Ni", "As", "As", "As", "As", "As", "As", "As", "As"], "cartesian_positions_angstrom": [[-8.523, 0.19, -18.07], [-10.303, 3.376, -17.991], [-6.792, 3.397, -17.988], [-5.214, 0.212, -17.934], [-11.948, 0.124, -17.93], [-1.75, 0.134, -17.848], [-3.417, 3.33, -17.817], [-0.13, 3.348, -17.787], [-10.194, 1.329, -16.796], [-8.568, 4.48, -16.782], [-3.508, 1.267, -16.628], [-5.183, 4.476, -16.597], [-6.94, 1.356, -16.681], [-11.862, 4.476, -16.474], [-0.052, 1.223, -16.559], [-1.745, 4.452, -16.345], [-8.632, 0.203, -15.599], [-10.066, 3.319, -15.507], [-7.042, 3.35, -15.47], [-5.227, 0.203, -15.427], [-11.7, 0.22, -15.379], [-1.852, 0.218, -15.311], [-3.556, 3.416, -15.285], [-13.448, 3.296, -15.252], [-7.031, 5.446, -14.028], [-5.388, 2.255, -13.905], [-1.792, 2.28, -13.824], [-11.543, 2.245, -13.791], [0.01, 5.546, -13.75], [-10.088, 5.392, -13.686], [-3.575, 5.561, -13.623], [-6.68, 3.448, -11.479], [-9.17, 4.611, -11.214], [-4.341, 4.816, -11.148], [-13.503, 4.858, -11.125], [-2.157, 3.292, -11.131], [-11.426, 3.202, -11.071], [-6.78, 1.64, -9.204], [-8.972, 6.172, -9.068], [-2.243, 1.586, -8.94], [-11.25, 1.5, -8.906], [-4.532, 6.29, -8.94], [-13.526, 6.215, -8.841], [-8.967, 4.758, -6.76], [-11.198, 3.294, -6.738], [-4.554, 4.746, -6.742], [-6.775, 3.195, -6.831], [0.002, 4.685, -6.677], [-2.301, 3.31, -6.726], [-9.002, 6.213, -4.5], [-11.252, 1.58, -4.5], [-4.501, 6.213, -4.5], [-6.751, 1.58, -4.5], [0.0, 6.213, -4.5], [-2.25, 1.58, -4.5], [-9.002, 4.744, -2.25], [-11.252, 3.273, -2.25], [-4.501, 4.744, -2.25], [-6.751, 3.273, -2.25], [0.0, 4.744, -2.25], [-2.25, 3.273, -2.25], [-9.002, 6.213, 0.0], [-11.252, 1.58, 0.0], [-4.501, 6.213, 0.0], [-6.751, 1.58, 0.0], [0.0, 6.213, 0.0], [-2.25, 1.58, 0.0], [-9.002, 4.744, 2.25], [-11.252, 3.273, 2.25], [-4.501, 4.744, 2.25], [-6.751, 3.273, 2.25], [0.0, 4.744, 2.25], [-2.25, 3.273, 2.25], [-9.002, 6.213, 4.5], [-11.252, 1.58, 4.5], [-4.501, 6.213, 4.5], [-6.751, 1.58, 4.5], [0.0, 6.213, 4.5], [-2.25, 1.58, 4.5], [-8.955, 4.756, 6.754], [-11.188, 3.297, 6.739], [-4.553, 4.742, 6.742], [-6.763, 3.18, 6.848], [0.005, 4.677, 6.67], [-2.303, 3.306, 6.732], [-13.503, 6.218, 8.829], [-4.583, 6.259, 8.966], [-2.262, 1.52, 8.902], [-11.239, 1.516, 8.915], [-8.945, 6.213, 9.033], [-6.767, 1.671, 9.242], [-2.172, 3.25, 11.056], [-11.31, 3.236, 11.084], [-13.495, 4.771, 11.066], [-4.345, 4.751, 11.158], [-9.093, 4.685, 11.2], [-6.632, 3.368, 11.672], [-10.045, 5.403, 13.626], [-0.122, 5.398, 13.661], [-3.688, 5.449, 13.66], [-11.896, 2.082, 13.719], [-2.023, 2.148, 13.766], [-5.176, 1.966, 13.827], [-8.399, 2.057, 13.864], [-6.772, 5.193, 14.239], [-0.161, 3.188, 15.212], [-10.196, 3.226, 15.256], [-3.774, 3.17, 15.281], [-11.844, 0.057, 15.285], [-1.876, 0.096, 15.294], [-6.587, 3.067, 15.377], [-5.266, 0.194, 15.431], [-8.408, 0.059, 15.421], [-1.856, 4.341, 16.323], [-11.933, 4.32, 16.381], [-8.5, 4.304, 16.449], [-5.162, 4.403, 16.644], [-0.111, 1.103, 16.527], [-10.198, 1.108, 16.59], [-3.492, 1.14, 16.673], [-6.854, 1.183, 16.85], [-0.128, 3.212, 17.733], [-10.265, 3.17, 17.779], [-3.391, 3.224, 17.801], [-11.947, -0.0, 17.821], [-1.766, -0.029, 17.843], [-6.894, 3.304, 17.887], [-8.544, -0.033, 17.921], [-5.147, 0.029, 17.977], [-11.957, 2.076, 19.079], [-10.265, 5.22, 19.068], [-1.757, 2.076, 19.096], [-0.109, 5.21, 19.089], [-5.131, 2.133, 19.12], [-3.437, 5.23, 19.147], [-8.569, 2.106, 19.143], [-6.849, 5.264, 19.243], [-0.113, 3.218, 20.409], [-11.939, 0.028, 20.397], [-3.436, 3.22, 20.435], [-1.775, 0.049, 20.421], [-6.819, 3.201, 20.446], [-5.111, 0.056, 20.475], [-10.297, 3.229, 20.387], [-8.584, 0.07, 20.428], [-11.95, 4.327, 21.72], [-10.277, 1.174, 21.68], [-1.774, 4.344, 21.723], [-0.112, 1.171, 21.681], [-5.122, 4.317, 21.74], [-3.428, 1.19, 21.723], [-8.566, 4.306, 21.647], [-6.837, 1.148, 21.712], [-0.127, 3.188, 22.998], [-11.97, 0.056, 22.967], [-3.418, 3.234, 23.027], [-1.771, 0.06, 23.016], [-6.863, 3.221, 22.941], [-5.093, 0.053, 22.99], [-10.252, 3.203, 22.943], [-8.568, 0.024, 22.92], [-11.971, 2.062, 24.287], [-10.26, 5.244, 24.199], [-1.761, 2.06, 24.344], [-0.114, 5.194, 24.3], [-5.124, 2.106, 24.251], [-3.46, 5.24, 24.382], [-8.537, 2.112, 24.227], [-6.828, 5.252, 24.179]]}}], "notes_on_the_results": {"notes": ["at electron barriers under 0.14 eV the Fermi level is inside r²SCAN's own conduction band, whose electrons may hold the barrier up", "the search could add or remove atoms at the chemical potentials given, as if from a reservoir, and the interface energy includes what that gained; had the two crystals been their only source, with pure elements left over or the alloy's proportions shifted, the same cells would give 1.08 J/m², or less if those elements reacted in turn"]}, "run_times": ["structure search with the learned potential PET-MAD, 3 runs (103 to 226 atoms): 764 to 1,343 s each on 16 vCPUs (AMD EPYC).", "r²SCAN relaxation in our DFT code (226 atoms): 322 s on 60 vCPUs (AMD EPYC).", "r²SCAN single point in our DFT code (226 atoms): 1,253 s on 60 vCPUs (AMD EPYC).", "r²SCAN relaxation in our DFT code, 2 runs (103 to 169 atoms): 148 to 412 s each on 16 vCPUs (AMD EPYC).", "r²SCAN single point in our DFT code (103 atoms): 265 s on 16 vCPUs (Intel Xeon).", "r²SCAN single point in our DFT code (169 atoms): 225 s on 60 vCPUs (AMD EPYC)."]}